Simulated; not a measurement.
{"formula": "Li2Pb3NpSe6", "space_group": "C2/m", "property": "relaxed structure and formation energy", "method": {"name": "r²SCAN+rVV10", "program": "dft", "known_error": "On compounds of Pa to Cm in our tests, with or without rVV10, it missed over 50 measured formation enthalpies by 0.07 to 0.08 eV per atom and 147 volumes by 2.2% on average."}, "notes": ["A learned potential took the relaxation's first steps, and DFT finished it. No distortion of lower symmetry was looked for, except any that an order of spins or orbitals brings, so the crystal may be unstable against one.", "The values with spin–orbit coupling rest on a further run, with no atom moved and the spins started along c. All the others leave it out. With Pa to Cm we haven't tested the coupling's effect on the formation energy against measurement, and it can differ much between functionals and between programs.", "The hull is built from a list of measured and predicted phases of these elements, in the same method. Most of those were relaxed by a learned potential and then loosely by DFT, which in a few left the potential's cell as it was.", "In our tests the cohesive energies of Th to Cm missed by up to 1 eV per atom.", "Without spin–orbit coupling, which lowers free atoms of Tl, Pb, Bi and Po, the cohesive energy is too high.", "A label such as Pb1 counts that element's sites, in the structure's order.", "The formation energy is relative to bcc Li, fcc Pb, α-Np and trigonal Se.", "Our list of phases has no other structure of this formula, so none was compared.", "A partly filled 5f shell has several states in r²SCAN, and a calculation can end in one that is up to 0.1 eV per atom above the lowest, with another gap and another ranking of the magnetic orders.", "The moments on neptunium are the spins alone, without the orbital moment, which opposes the spin and is usually as large or larger. The real moments on neptunium, and their order, may be quite different, or they may vanish.", "Neptunium has no stable isotope, so this crystal is radioactive.", "With spin–orbit coupling a gap in r²SCAN+rVV10 is usually too narrow, so it needn't be nearer the real one than the gap without.", "r²SCAN+rVV10 can choose the wrong magnetic order, or give one to a crystal that really has none."], "caution": "Some of these results are doubtful; see the notes after them.", "values": {"formation_energy_eV_per_atom": -1.083, "energy_above_hull_meV_per_atom": 17, "cohesive_energy_eV_per_atom": 3.89, "band_gap_eV": 0.93, "gap_is_direct": false, "least_direct_gap_eV": 1.02, "density_g_per_cm3": 7.2, "volume_Å3_per_atom": 25.89, "magnetic_order": "antiferromagnetic", "kind_of_order_is_decided_in_this_method": true, "net_moment_μB_per_formula_unit": 0.0, "formation_energy_with_spin_orbit_eV_per_atom": -1.023, "band_gap_with_spin_orbit_eV": 0.81, "dimensions_of_bonding": 3, "is_polar": false, "nearest_neighbours_Å": {"Np–Se": 2.82, "Li–Se": 2.83, "Pb–Se": 3.0}, "neighbours": {"Li": "6 Se (2 at 2.83, 2 at 2.84 and 2 at 2.99 Å) [LiSe₆ octahedron, angles 85 to 95°]", "Pb1": "6 Se (2 at 3.05 and 4 at 3.06 Å) [PbSe₆ octahedron, angles 83 to 97°]", "Pb2": "6 Se (2 at 3.00, 2 at 3.06 and 2 at 3.13 Å) [PbSe₆ octahedron, angles 84 to 96°]", "Np": "6 Se (4 at 2.82 and 2 at 2.84 Å) [NpSe₆ octahedron]", "Se1": "1 Np at 2.84 Å, 2 Li at 2.99 Å and 3 Pb (2 at 3.00 and 1 at 3.05 Å)", "Se2": "1 Np at 2.82 Å, 2 Li at 2.83 and 2.84 Å and 3 Pb (2 at 3.06 and 1 at 3.13 Å)"}, "lowest_mixture_of_other_formulas": [{"formula": "PbSe", "space_group": "Fm-3m", "share_of_atoms": 0.5, "formation_energy_eV_per_atom": -0.669, "structure_is_from": "the Materials Project"}, {"formula": "Li2Se", "space_group": "Fm-3m", "share_of_atoms": 0.25, "formation_energy_eV_per_atom": -1.42, "structure_is_from": "the Materials Project"}, {"formula": "NpSe2", "space_group": "Pbcm", "share_of_atoms": 0.25, "formation_energy_eV_per_atom": -1.643, "structure_is_by_analogy": true}], "energy_above_that_mixture_meV_per_atom": 17}, "structure": {"cell": {"a": 7.171, "b": 12.419, "c": 7.353, "beta": 108.43}, "sites": [["Li", "4g", 0, 0.173, 0], ["Pb", "2c", 0, 0, 0.5], ["Pb", "4h", 0, 0.3339, 0.5], ["Np", "2b", 0, 0.5, 0], ["Se", "4i", 0.253, 0, 0.236], ["Se", "8j", 0.2398, 0.3373, 0.2218]], "relaxed_in": "r²SCAN+rVV10", "before_relaxation": {"source": "a calculated one from the Alexandria database", "space_group": "C2/m", "cell": {"a": 7.245, "b": 12.553, "c": 7.401, "beta": 108.51}, "sites": [["Li", "4g", 0, 0.1752, 0], ["Pb", "2c", 0, 0, 0.5], ["Pb", "4h", 0, 0.3348, 0.5], ["Np", "2b", 0, 0.5, 0], ["Se", "4i", 0.2538, 0, 0.2353], ["Se", "8j", 0.2386, 0.338, 0.2203]]}}, "notes_on_the_results": {"notes": ["Through its 6 Se, Li shares edges with 3 Li, 6 Pb and 3 Np, and corners with 6 Pb. Through its 6 Se, each Pb shares edges with 4 Li, 6 Pb and 2 Np, and corners with 4 Li and 2 Np. Through its 6 Se, Np shares edges with 6 Li and 6 Pb, and corners with 6 Pb.", "Its gap is called direct or indirect in the zone of the magnetic cell, which is twice as large as the crystal's primitive cell and folds its bands. r²SCAN puts the filled 5f levels of neptunium too high and the empty ones too low, so the real gap may be much wider than r²SCAN's.", "Spin–orbit coupling changes the gap by at most a third, and on average narrows the direct gaps by under a third of the least one, so the bands are taken not to be inverted by it. Its band edges weren't searched for again with spin–orbit coupling, so its gap with that may be too wide."]}, "run_times": {"relaxation_and_ground_state": ["The learned potential PET-OMat, first guess at the structure, which DFT may not use (12 atoms): 10 s on 4 vCPUs (AMD EPYC).", "r²SCAN+rVV10 single point (12 atoms, 40 k-points, spin-polarised): 3.7 min on 4 vCPUs (Intel Xeon).", "r²SCAN+rVV10 single point, 10 runs (spin-polarised): from 37 s (12 atoms, 63 k-points, light settings) to 18 min (24 atoms, 72 k-points) on 16 vCPUs, summing to 33 min.", "r²SCAN+rVV10 relaxation, 2 runs (spin-polarised): 3.6 min (12 atoms, 4×4×4 k-mesh, 6 steps) and 8.8 min (24 atoms, 32 k-points, 4 steps) on 16 vCPUs (Intel Xeon).", "r²SCAN+rVV10 single point with band energies, 3 runs (24 atoms, 72 k-points, spin-polarised): from 7.8 min (bands at 158 k-points) to 18 min (bands at 91 k-points) on 32 vCPUs, summing to 39 min.", "r²SCAN+rVV10 single point with band energies (24 atoms, 24 k-points, bands at 13 k-points, spin-polarised): 16 min on 16 vCPUs (Intel Xeon).", "r²SCAN+rVV10+SOC single point with band energies, with its SCF unconverged (24 atoms, 24 k-points, bands at 13 k-points): 46 min on 16 vCPUs (Intel Xeon).", "r²SCAN+rVV10+SOC single point with band energies (24 atoms, 24 k-points, bands at 13 k-points): 20 min on 16 vCPUs (Intel Xeon).", "Together these used 55 vCPU-hours."]}}